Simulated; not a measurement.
{"fragment": "Al(acac)", "formula": "AlC5H7O2", "abbreviations": {"acac": "acetylacetonate, C5H7O2"}, "face": "Rh(211)", "about": "Part of a network of reactions for the thermal atomic layer deposition of Rh on itself. The slab was cut from the crystal at rev-vdW-DF2's lattice (a = 3.811 Å), and is 8.4 Å thick, with its lowest 50% of atoms held. It has (111) terraces three atoms wide, between (100) steps. In rev-vdW-DF2's tests of this slab with Cl, CO and an adatom, a finer k-mesh than the energies' moved an energy of adsorption by up to 0.02 eV (1.3%), a wider cell (where the site was the same) by 0.006 eV (0.4%), and more held layers by 0.03 eV (1.7%), where the percentages are of those energies' mean size. The clean slab has no moment in rev-vdW-DF2, but r²SCAN+rVV10 has a magnetic state that is 2 meV an atom lower, which isn't used.", "method": "Plane-wave PAW DFT. rev-vdW-DF2 made the structures and vibrations, from starts that learned potentials proposed, and r²SCAN+rVV10, optB88-vdW and RPBE are single points on those structures. optB88-vdW is close kin to rev-vdW-DF2, so their agreement shows little, and RPBE has no dispersion, so it binds large fragments too weakly. A star marks what is adsorbed. Each fragment is alone in its cell on a clean face, where a film that grows is crowded and rough. Energies are electronic, with no zero-point energy unless they say so. The slab is Rh72, with its lowest 36 atoms held, in a cell of 1.07 nm² by 25 Å, with a dipole correction. Its k-mesh is 2×2 shifted for structures and 3×3 for energies, which are extrapolated from a Gaussian smearing of 0.2 eV. Each energy had a search for lower electronic states. rev-vdW-DF2's also tested for a magnet, and the other methods have spin only where it found one. Free molecules and solids were relaxed in rev-vdW-DF2 too, in cells and meshes of their own, and each method has one cutoff for them and the slab. Atoms count as bonded within 1.22 times the sum of their covalent radii plus 0.1 Å, and hollows of different stacking aren't told apart. Wavenumbers are with the slab held still, so by the reduced mass the stretch of a bond to one of its atoms is too low, by up to about half where that atom is much the lighter.", "search": "The learned potential PET-MAD relaxed 112 starts, which were made by docking it at random sites. It then tried 96 changes to the lowest. Another learned potential relaxed 144 more starts. DFT relaxed 5 of the proposed structures.", "known_errors": ["Against 9 binding energies of H, O and small molecules on Ru, Rh and Ir, derived from measurements, the mean absolute error was 0.33 eV (29% of the mean size) in rev-vdW-DF2, 0.49 (43%) in r²SCAN+rVV10, 0.33 (29%) in optB88-vdW and 0.29 (25%) in RPBE. In rev-vdW-DF2, all of them were too strong. RPBE's error is mostly that of NH₃ and two alkanes, which it binds too weakly or not at all. In rev-vdW-DF2, 7 differences between them of over 0.2 eV (0.61 on average) were 25% off, and 100% had the right sign. So rev-vdW-DF2 missed our pass mark (0.2 eV and 25%, with differences under 50% off and 85% right in sign). Trends between faces are barely tested. No measured case had a halogen, a precursor or a large ligand, or was on Mo or a compound.", "In all 26 whole reactions that were checked against tabulated enthalpies (of metal halides, carbonyls and RuO₄), all four methods put the way from the gaseous precursor to the film too far uphill, by a mean 1.6 to 1.9 eV a molecule (47% to 57% of the mean size). Their spread doesn't show this error, and how it's shared among the steps is unknown.", "A random 75 early fragments were searched again, about three times as hard and from another seed. In rev-vdW-DF2 that found a state over 0.1 eV lower (3% of a mean formation energy) in 6 of them, by at most 0.8 eV. The larger ones among them had had about 50 to 65 starts on PET-MAD, where later ones have 112."], "first_starts_that_became_something_else_on_PET-MAD": {"Al(CH3C(O)CC(CH3)O)* + H*": 3}, "formation_energy_eV": {"reaction": "Al(solid) + 5 CH4(g) + 2 H2O(g) → Al(acac)* + 8.5 H2(g)", "rev-vdW-DF2": 0.66, "r²SCAN+rVV10": 0.89, "optB88-vdW": 0.47, "RPBE": 3.26, "range": "2.79 eV, 211% of their mean size (0.42 eV without RPBE)", "signs": "agree"}, "in_rev-vdW-DF2": {"bonded": "Al to 5 Rh; C to 1 Rh (×3); O to 1 Rh", "bonds_to_the_slab_Å": {"Al1–Rh(s)": [2.47, 2.57, 2.7, 2.88, 2.92], "C6–Rh(s)": [2.14], "O7–Rh(s)": [2.2], "C8–Rh(s)": [2.19], "C10–Rh(s)": [2.24]}, "own_bonds_Å": {"C2–C6": 1.5, "Al1–O7": 1.89, "C6–O7": 1.36, "C6–C8": 1.46, "C8–C10": 1.44, "C10–C11": 1.5, "Al1–O15": 1.82, "C10–O15": 1.34}, "bader_charge_e": 0.85, "bader_charges_e": {"Al1": 2.12, "C2": 0.04, "C6": 0.5, "O7": -1.2, "C8": -0.1, "C10": 0.58, "C11": 0.01, "O15": -1.28}, "work_function_eV": {"clean": 5.15, "with_it": 4.36}, "d_band_centre_of_the_bonded_atoms_when_clean_eV": -1.76, "largest_move_of_a_slab_atom_Å": 0.13, "wavenumbers_cm-1": "67 85 96 132 161 173 192 205 227 245 273 326 348 366 376 426 489 563 611 660 810 835 858 946 967 982 996 1112 1211 1239 1284 1330 1349 1375 1396 1414 1420 1429 2690 2913 2934 2992 3030 3031 3063", "poses_and_their_eV_above_it_on_the_structures_mesh": [["Al to 5 Rh; C to 1 Rh (×3); O to 1 Rh", 0.0], ["Al to 5 Rh; C to 1 Rh (×2); C to 2 Rh", 0.0], ["Al to 5 Rh; C to 1 Rh (×2); O to 1 Rh", 0.16]], "structure_Å": "Al1 0.00 0.00 0.83; C2 -0.51 -3.47 3.09; H3 0.44 -3.97 2.84; H4 -0.45 -3.10 4.13; H5 -1.33 -4.21 3.04; C6 -0.77 -2.33 2.16; O7 0.32 -1.59 1.80; C8 -2.08 -1.68 2.15; H9 -2.91 -2.28 2.54; C10 -2.25 -0.25 2.14; C11 -3.51 0.38 2.65; H12 -3.84 1.22 1.98; H13 -4.32 -0.34 2.78; H14 -3.31 0.88 3.62; O15 -1.20 0.59 2.07; Rh(s) -1.11 0.61 -1.40; Rh(s) 1.01 -1.10 -1.42; Rh(s) 1.36 1.46 -0.63; Rh(s) -0.38 -2.81 0.11; Rh(s) -2.55 -1.11 0.09"}, "run_times": ["a search for a fragment's poses with the learned potential PET-MAD (87 atoms): 831 s on 16 vCPUs (AMD EPYC).", "relaxations with a learned potential, and not DFT (87 atoms): 32 s on one shared H100.", "rev-vdW-DF2 relaxation of a slab, 6 runs (72 to 87 atoms): 34 to 505 s each on 16 vCPUs (AMD EPYC, Intel Xeon).", "rev-vdW-DF2 single point on a slab, with a search for lower electronic states, 4 runs (72 to 87 atoms): 25 to 1,084 s each on 16 vCPUs (AMD EPYC, Intel Xeon).", "r²SCAN+rVV10 single point on a slab, with a search for lower electronic states, 2 runs (72 to 87 atoms): 122 to 198 s each on 16 vCPUs (AMD EPYC).", "optB88-vdW single point on a slab, with a search for lower electronic states, 2 runs (72 to 87 atoms): 38 to 57 s each on 16 vCPUs (AMD EPYC).", "RPBE single point on a slab, with a search for lower electronic states, 2 runs (72 to 87 atoms): 29 to 177 s each on 16 vCPUs (AMD EPYC, Intel Xeon).", "rev-vdW-DF2 force constants of an adsorbate by finite differences in the DFT code, 3 runs (87 atoms): 714 to 785 s each on 16 vCPUs (AMD EPYC, Intel Xeon)."]}